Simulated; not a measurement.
{"formula": "Si3N4", "crystal": "β-Si3N4", "space_group": "P6_3/m", "property": "how much a point defect lowers the lattice thermal conductivity", "of": {"defect": "Na between the atoms", "charge": 1, "unpaired_electrons": 0, "masses_amu": {"Na": 23.0}, "1e20_per_cm3_as_percent_of_the_atoms": 0.1}, "series": ["Defects between the atoms in β-Si3N4, at a charge of +1, as scatterers of heat", "Na between the atoms in β-Si3N4, at each charge, as a scatterer of heat", "Na between the atoms in different crystals, at a charge of +1, as a scatterer of heat"], "method": {"programs": "VASP 6.6.1 for the forces, phono3py 4.13 for three-phonon scattering and the Boltzmann equation, FourPhonon 1.3 for four-phonon scattering, and our own scripts for the sum over the three lowest branches, isotope scattering (by Tamura's formula), relaxations, force constants and T-matrix", "steps": ["The defect's spin and starting structure were taken from a separate search of ours in VASP, among several structures.", "It was relaxed in r²SCAN in supercells of 84 and 210 sites, and from r²SCAN's structure in HSE06 and in PBEsol in 84, each at that method's own lattice constants, in a uniform background charge. Its distances and stretching constants are given for the large supercell in r²SCAN, and for the small one in the other two.", "In each of those, force constants were calculated for the guest and its first neighbours, and for any far-moved or spin-bearing atoms and their neighbours, by moves of ±0.02 Å, with symmetry used for equivalent atoms. In r²SCAN's small supercell that was done for the nearest 19 atoms, out to about the second neighbours, and every method takes the outer ones' part from there. HSE06 and PBEsol take the change from the small supercell to the large one from r²SCAN. Further out, to about 9 Å, the change in the force constants comes from the defect's strain and the pure crystal's third-order constants.", "Each phonon's rate of scattering is the T-matrix's, which holds to all orders for one defect in an endless crystal (after Mingo and others, 2010). It's averaged over the defect's orientations, multiplied by the concentration, and added to the phonon's other rates. A rate that is given for a frequency is a weighted mean over the phonons within about 12% of it, each scaled to it as the fourth power (or within about 20% and as the square, for the pure crystal's). So near a sharp resonance it can be far from the rate at that very frequency. Mass and bonds interfere, so their separate parts don't add up to the whole. A resonance here is a frequency at which one scattering channel's phase shift rises through an odd multiple of π/2, where that channel scatters as strongly as it can. It may be sharp or very broad, and is counted only if the shift goes on by at least 0.1π before it falls back. The shifts are found with the crystal's spectrum smoothed over about 0.2% of its highest frequency, so a resonance that needs a sharper feature of that spectrum, such as a flat band's edge, isn't counted. In 200 tests on coarser grids of frequencies and wavevectors, 96% gave the same result within 3%. In the others the lowest resonance moved by up to 60%, or was found on only one grid.", "The pure crystal was relaxed in each method, at 0 K and with no thermal expansion. HSE06's was relaxed in r²SCAN with the hybrid's change in the forces and stress added, as found in a supercell of 84 atoms.", "Its harmonic force constants come from moving each atom by ±0.02 Å, in r²SCAN in a supercell of 210 atoms. HSE06's and PBEsol's are those, plus the method's own difference from r²SCAN in 84 atoms. Each supercell has one k-point, away from Γ, and a cutoff of 420 eV. The dipoles' long-range part has VASP's Born charges in PBEsol, and the electronic permittivity in r²SCAN from our DFT code. It's multiplied by 1.01 in HSE06 and 0.93 in PBEsol, as fitted to their distant force constants.", "Its third- and fourth-order constants were fitted to the forces in small, randomly shaken supercells, in r²SCAN and in PBEsol. HSE06 has no fit of its own. It takes r²SCAN's, with the third order multiplied by 1.01, the ratio of the two methods' cubic forces in one shaken supercell.", "The conductivity is the lattice's alone, with three-phonon, four-phonon and natural isotope scattering, and is a mean over directions unless one is named. Relaxation times were summed over a mesh of 1,701 wavevectors, except in the three lowest branches, which our own script summed over 6,000 distinct ones that crowd towards Γ. There the three- and four-phonon rates are interpolated, with the three-phonon ones near Γ calculated on meshes two and four times as fine. For longer waves than were calculated, both are taken to fall as the square of the frequency. What the full solution of the Boltzmann equation adds to the relaxation times' result was taken from a mesh of 275 wavevectors, and the tunnelling between branches was added."], "known_error": "This method missed our pass mark against measurements at 300 K. For 11 impurities that give few free carriers, r²SCAN's added thermal resistivity is typically off by a factor of 1.6, either way, where the mark was 1.5. The worst three are off by 2.5 to 3, and the conductivity itself typically by 22%. Of 21 pairs of their samples that differ clearly, 15 are in the right order. A twelfth impurity gave no result. No interstitial is in that check. It's much worse for dopants that give free carriers. For five in Si, 3C-SiC and GaN, the measured added resistivity is typically four times r²SCAN's, and can be far more, probably because the carriers' own scattering is left out. So these values aren't those of a crystal with that many free carriers. The change in the force constants is cut off beyond the nearest atoms, in every method alike. Against r²SCAN's own forces for a frozen sound wave, on ten dopants, that put the bonds' part of the scattering off by about 10% in the middle of the acoustic band, and by a typical factor of 1.5 (2.7 at worst) at the lowest frequencies tested, either way. Against published calculations of 12 defects, r²SCAN's added resistivity is within 40% for nine. For three shallow dopants it's about two to four times smaller than theirs, which we haven't explained."}, "results": {"r²SCAN": {"mean_conductivity_at_300_K_without_free_carriers_W_per_m_K": {"pure": 208, "1e17 per cm³": 208, "1e18 per cm³": 207, "1e19 per cm³": 198, "1e20 per cm³": 151, "1e21 per cm³": 69.0}, "defects_per_cm3_that_lower_it_by": {"a tenth": 2.4e+19, "half": 3.6e+20}, "with_1e20_defects_per_cm3": {"fall_at_300_K_percent": 27, "added_thermal_resistivity_at_300_K_m_K_per_kW": 1.8, "conductivity_at_300_K_with_part_of_the_scattering_W_per_m_K": {"the change of the bonds alone, as if the guest had no mass": 149}, "other_conductivities_W_per_m_K": {"across c, at 300 K": {"pure": 143, "with_defects": 105}, "along c, at 300 K": {"pure": 337, "with_defects": 244}, "at 200 K": {"pure": 395, "with_defects": 236}, "at 400 K": {"pure": 137, "with_defects": 109}, "at 600 K": {"pure": 80.8, "with_defects": 70.1}, "with boundaries that limit free paths to 20 nm, at 300 K": {"pure": 25.1, "with_defects": 22.2}, "with boundaries that limit free paths to 100 nm, at 300 K": {"pure": 66.8, "with_defects": 52.2}, "with boundaries that limit free paths to 1000 nm, at 300 K": {"pure": 143, "with_defects": 101}}, "below_which_half_of_the_heat_is_carried_by_relaxation_times_at_300_K": {"frequency_THz": {"pure": 5.0}, "free_path_nm": {"pure": 260}}, "mean_scattering_rates_of_phonons_at_300_K_per_ns": {"2 THz": {"by_the_defects": 0.91, "by_their_bonds_alone": 0.89, "in_the_pure_crystal": 5.8}, "3 THz": {"by_the_defects": 13, "by_their_bonds_alone": 14, "in_the_pure_crystal": 13}, "4 THz": {"by_the_defects": 9.3, "by_their_bonds_alone": 120, "in_the_pure_crystal": 17}, "6 THz": {"by_their_bonds_alone": 24, "in_the_pure_crystal": 37}, "8 THz": {"by_the_defects": 81, "by_their_bonds_alone": 45, "in_the_pure_crystal": 52}, "12 THz": {"by_the_defects": 37, "in_the_pure_crystal": 86}}}, "lowest_resonance": {"frequency_THz": 0.8}, "the_guest's_neighbours": [{"to": "3 N", "distance_Å": 2.46, "stretching_constant_eV_per_Å2": 0.6}, {"to": "3 N", "distance_Å": 2.5, "stretching_constant_eV_per_Å2": 0.3}], "principal_stiffnesses_against_moving_that_atom_alone_eV_per_Å2": {"Na": [0.5, 7.1, 7.1]}}, "HSE06": {"mean_conductivity_at_300_K_without_free_carriers_W_per_m_K": {"pure": 207, "1e17 per cm³": 207, "1e18 per cm³": 206, "1e19 per cm³": 198, "1e20 per cm³": 152, "1e21 per cm³": 70.2}, "defects_per_cm3_that_lower_it_by": {"a tenth": 2.5e+19, "half": 3.8e+20}, "with_1e20_defects_per_cm3": {"fall_at_300_K_percent": 26, "added_thermal_resistivity_at_300_K_m_K_per_kW": 1.7, "conductivity_at_300_K_with_part_of_the_scattering_W_per_m_K": {"the change of the bonds alone, as if the guest had no mass": 149}, "other_conductivities_W_per_m_K": {"across c, at 300 K": {"pure": 143, "with_defects": 106}, "along c, at 300 K": {"pure": 336, "with_defects": 245}, "at 200 K": {"pure": 391, "with_defects": 238}, "at 400 K": {"pure": 137, "with_defects": 110}, "at 600 K": {"pure": 81.0, "with_defects": 70.8}, "with boundaries that limit free paths to 20 nm, at 300 K": {"pure": 25.3, "with_defects": 22.5}, "with boundaries that limit free paths to 100 nm, at 300 K": {"pure": 67.2, "with_defects": 53.0}, "with boundaries that limit free paths to 1000 nm, at 300 K": {"pure": 143, "with_defects": 103}}, "below_which_half_of_the_heat_is_carried_by_relaxation_times_at_300_K": {"frequency_THz": {"pure": 5.0}, "free_path_nm": {"pure": 260}}, "mean_scattering_rates_of_phonons_at_300_K_per_ns": {"2 THz": {"by_the_defects": 0.86, "by_their_bonds_alone": 0.82, "in_the_pure_crystal": 6.0}, "3 THz": {"by_the_defects": 12, "by_their_bonds_alone": 13, "in_the_pure_crystal": 13}, "4 THz": {"by_their_bonds_alone": 63, "in_the_pure_crystal": 17}, "6 THz": {"by_their_bonds_alone": 24, "in_the_pure_crystal": 37}, "8 THz": {"by_the_defects": 81, "by_their_bonds_alone": 43, "in_the_pure_crystal": 53}, "12 THz": {"in_the_pure_crystal": 86}}}, "lowest_resonance": {"frequency_THz": 0.84}, "the_guest's_neighbours": [{"to": "6 N", "distance_Å": 2.48, "stretching_constant_eV_per_Å2": 0.5}], "principal_stiffnesses_against_moving_that_atom_alone_eV_per_Å2": {"Na": [0.4, 6.9, 6.9]}}, "PBEsol": {"mean_conductivity_at_300_K_without_free_carriers_W_per_m_K": {"pure": 165, "1e17 per cm³": 165, "1e18 per cm³": 164, "1e19 per cm³": 158, "1e20 per cm³": 123, "1e21 per cm³": 57.3}, "defects_per_cm3_that_lower_it_by": {"a tenth": 2.7e+19, "half": 4.1e+20}, "with_1e20_defects_per_cm3": {"fall_at_300_K_percent": 25, "added_thermal_resistivity_at_300_K_m_K_per_kW": 2.1, "conductivity_at_300_K_with_part_of_the_scattering_W_per_m_K": {"the change of the bonds alone, as if the guest had no mass": 120}, "other_conductivities_W_per_m_K": {"across c, at 300 K": {"pure": 113, "with_defects": 85.0}, "along c, at 300 K": {"pure": 267, "with_defects": 199}, "at 200 K": {"pure": 306, "with_defects": 190}, "at 400 K": {"pure": 110, "with_defects": 89.5}, "at 600 K": {"pure": 65.5, "with_defects": 57.6}, "with boundaries that limit free paths to 20 nm, at 300 K": {"pure": 23.3, "with_defects": 20.7}, "with boundaries that limit free paths to 100 nm, at 300 K": {"pure": 59.0, "with_defects": 47.0}, "with boundaries that limit free paths to 1000 nm, at 300 K": {"pure": 118, "with_defects": 87.1}}, "below_which_half_of_the_heat_is_carried_by_relaxation_times_at_300_K": {"frequency_THz": {"pure": 4.9}, "free_path_nm": {"pure": 210}}, "mean_scattering_rates_of_phonons_at_300_K_per_ns": {"2 THz": {"by_the_defects": 1.3, "by_their_bonds_alone": 1.3, "in_the_pure_crystal": 7.8}, "3 THz": {"by_the_defects": 13, "by_their_bonds_alone": 15, "in_the_pure_crystal": 17}, "4 THz": {"by_their_bonds_alone": 110, "in_the_pure_crystal": 21}, "6 THz": {"by_the_defects": 27, "by_their_bonds_alone": 23, "in_the_pure_crystal": 45}, "8 THz": {"by_the_defects": 90, "by_their_bonds_alone": 44, "in_the_pure_crystal": 66}, "12 THz": {"in_the_pure_crystal": 110}}}, "lowest_resonance": {"frequency_THz": 0.76}, "the_guest's_neighbours": [{"to": "6 N", "distance_Å": 2.49, "stretching_constant_eV_per_Å2": 0.4}], "principal_stiffnesses_against_moving_that_atom_alone_eV_per_Å2": {"Na": [0.4, 6.5, 6.5]}}}, "structure": {"host": {"cell_in_Å": {"r²SCAN": {"a": 7.605, "c": 2.906}, "HSE06": {"a": 7.598, "c": 2.902}, "PBEsol": {"a": 7.626, "c": 2.911}}, "sites_in_r²SCAN": [["Si", "6h", 0.1754, 0.406, 0.25], ["N", "2c", 0.3333, 0.6667, 0.25], ["N", "6h", 0.3303, 0.299, 0.25]], "starting_structure": "a measured one from the Crystallography Open Database"}, "the_guest's_place_in_r²SCAN_as_fractions_of_the_cell": [0.0, 0.0, 0.027], "nearby_atoms_in_r²SCAN_in_Å_from_the_guest_with_x_along_a_and_y_in_the_plane_of_a_and_b": [["Na", 0.0, 0.0, 0.0], ["N", 1.02, -2.15, 0.64], ["N", 1.35, 1.95, 0.64], ["N", -2.37, 0.2, 0.64], ["N", -1.35, -1.95, -0.79], ["N", -1.01, 2.15, -0.79], ["N", 2.36, -0.2, -0.79], ["Si", -2.25, -1.55, 0.66], ["Si", 2.47, -1.17, 0.66], ["Si", -0.22, 2.73, 0.66], ["Si", 0.22, -2.72, -0.81], ["Si", 2.25, 1.55, -0.81], ["Si", -2.47, 1.17, -0.81], ["N", -1.37, -1.96, 2.09], ["N", -1.01, 2.17, 2.09], ["N", 2.38, -0.21, 2.09], ["N", 1.01, -2.17, -2.25], ["N", 1.37, 1.96, -2.25], ["N", -2.39, 0.21, -2.25]]}, "notes": {"on all the methods": ["These values are for this defect alone, spread at random, with no clusters or precipitates. The higher concentrations may be far more than the crystal can dissolve.", "A charged defect comes with free carriers or with other defects that balance its charge, and their own scattering is left out, as is any heat that carriers conduct. For a shallow dopant, the free carriers can scatter more than the dopant does.", "The charge's pull on the ions is included only within the supercell. In 16 tests in r²SCAN, carrying it on to 11 Å by Coulomb's law typically raised the added resistivity by about 10% (from −4 to +21%), so it's probably a little low here, unless other charges screen that pull. The rates at the lowest frequencies typically rose by half, and at most nearly threefold, while some others fell. In 56 more tests it moved the lowest resonance by over 10% in about a tenth, and at most by a factor of two.", "Spin–orbit coupling is left out.", "In r²SCAN, the added resistivity at 1e20 per cm³ changes by 0.75% without the finest mesh of wavevectors, by relaxation times, and by 1.2% if the second neighbours' own force constants come from the strain alone.", "Our conductivity of pure β-Si3N4 is about twice the measured one in r²SCAN and HSE06, and 1.5 times in PBEsol. Li and others (1999) found 69 W/(m K) across c and 180 along it, in single grains of a ceramic, and Tatsumi, Togo and Tanaka (arXiv:1612.08480), who quote that, calculated nearly the same. We haven't explained the gap, though fresh force constants in PBEsol gave our own value again within 5%. So our conductivities, and the shares by which defects lower them, may be much too high.", "The pure crystal's own force constants and scattering rates were calculated once beforehand, in 600 core-hours, which the runs below leave out.", "VASP prints its BRMIX warning once in a charged cell's first, rough run, since that starts from neutral atoms' density. That one is harmless."], "on r²SCAN": ["The guest is held so loosely that it would move by 0.64 Å (root mean square) along its softest direction at 300 K, against 0.07 Å in the pure crystal. Harmonic force constants describe that poorly, so these values are rough."], "on HSE06": ["The guest is held so loosely that it would move by 0.61 Å (root mean square) along its softest direction at 300 K, against 0.07 Å in the pure crystal. Harmonic force constants describe that poorly, so these values are rough."], "on PBEsol": ["The guest is held so loosely that it would move by 0.68 Å (root mean square) along its softest direction at 300 K, against 0.07 Å in the pure crystal. Harmonic force constants describe that poorly, so these values are rough."]}, "run_times": ["r²SCAN relaxation in VASP (85 atoms): 441 s on 16 vCPUs (Intel Xeon).", "r²SCAN force constants in VASP (85 atoms): 924 s on 16 vCPUs (Intel Xeon).", "the change in the force constants, and the supercell's stability, 4 runs: 1 to 3 s each on 4 vCPUs (AMD EPYC, Intel Xeon).", "r²SCAN relaxation in VASP, 2 runs (211 atoms): 937 to 1,749 s each on 32 vCPUs (AMD EPYC, Intel Xeon).", "r²SCAN force constants in VASP, 2 runs (211 atoms): 850 to 1,296 s each on 32 vCPUs (AMD EPYC, Intel Xeon).", "the T-matrix, and the Boltzmann equation in phono3py, 3 runs: 158 to 281 s each on 16 vCPUs (AMD EPYC, Intel Xeon).", "the scattering's phase shifts, for any resonances, 3 runs: 83 to 88 s each on 16 vCPUs (AMD EPYC).", "HSE06 relaxation in VASP (85 atoms): 325 s on 16 vCPUs (AMD EPYC).", "HSE06 force constants in VASP (85 atoms): 1,573 s on 16 vCPUs (Intel Xeon).", "PBEsol relaxation in VASP (85 atoms): 72 s on 16 vCPUs (Intel Xeon).", "PBEsol force constants in VASP (85 atoms): 496 s on 16 vCPUs (AMD EPYC)."]}